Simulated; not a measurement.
{"formula": "AgNi2TeO6", "space_group": "P1", "property": "band gap", "method": {"name": "HSE06, without phonons or spin–orbit coupling, but for the values that name the coupling", "program": "dft", "known_error": "In our tests on 44 magnetic insulators of 3d metals, HSE06 missed the measured gap, mostly an edge of absorption, by 0.7 eV on average, and was usually too wide."}, "notes": ["The least direct gap is taken within one spin.", "HSE06's band edges were sought on its k-mesh, at points where the ground state's bands lie at or near their edges, and where its own levels pointed to a narrower gap. So a place that symmetry doesn't fix is usually taken from those bands, and is only rough.", "HSE06 can hold up moments and open a false gap in a compound that is really a metal, as many with one d electron or a mixed valence are.", "That is with the moments along c, and is only an estimate, since a magnet's band edges may be other states in the two methods.", "Coordinates of k are in the reciprocal axes of the conventional cell.", "The remaining notes are on the crystal's structure and ground state.", "r²SCAN+U can choose the wrong magnetic order, or give one to a crystal that really has none."], "caution": "The crystal's structure or ground state is in some doubt; see the notes after the results.", "values": {"band_gap_eV": 1.3, "gap_type": "indirect", "valence_top_at": "zone-boundary point k = (0, 0.5, 0)", "conduction_bottom_at": "near k = (0.14, 0.45, 0.41)", "least_direct_gap_eV": 1.44, "least_direct_gap_at": "near k = (0.21, 0.38, 0.53)", "band_gap_with_spin_orbit_eV": 1.3, "sizes_of_the_largest_moments_within_atomic_spheres_μB": {"Ni": 1.71, "Ag": 0.49, "O": 0.15}}, "structure": {"cell": {"a": 5.133, "b": 5.263, "c": 5.537, "alpha": 63.52, "beta": 89.52, "gamma": 61.17}, "sites": [["Ag", "1a", 0, 0, 0], ["Ni", "1a", 0.2056, 0.5874, 0.6055], ["Ni", "1a", 0.7228, 0.5579, 0.1406], ["Te", "1a", 0.5159, 0.9694, 0.5422], ["O", "1a", 0.1336, 0.0868, 0.3385], ["O", "1a", 0.3249, 0.1036, 0.8081], ["O", "1a", 0.46, 0.4032, 0.359], ["O", "1a", 0.5602, 0.5457, 0.7997], ["O", "1a", 0.7863, 0.7805, 0.3402], ["O", "1a", 0.9066, 0.7612, 0.8135]], "relaxed_in": "r²SCAN+U (U = 2.4 eV on Ni)", "starting_structure": "a calculated one from the Alexandria database"}, "ground_state": {"method": "r²SCAN+U", "program": "dft", "energy_above_hull_meV_per_atom": 44, "band_gap_eV": 0.24, "band_gap_with_spin_orbit_eV": 0.24, "magnetic_order": "ferrimagnetic"}, "notes_on_the_results": {"notes": ["Both edges belong to the minority spin.", "Spin–orbit coupling doesn't change the gap in r²SCAN+U on this structure, and so is taken not to change HSE06's.", "The coupling changes the ground state's gap, and its direct gaps on average, by so little that the bands are taken not to be inverted by it.", "The remaining notes are on the crystal's structure and ground state.", "The crystal's relaxation began in space group R3 with 10 atoms in the primitive cell, and didn't keep that symmetry."]}, "run_times": {"this_property": ["HSE06 single point with band energies, 4 runs (10 atoms, 4×4×4 k-mesh, spin-polarised): from 42 s (bands at 4 k-points) to 72 s (bands at 15 k-points) on 16 vCPUs (AMD EPYC), summing to 4.0 min."]}}